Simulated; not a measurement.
{"formula": "Ca6PN2I3", "space_group": "C2/m", "property": "refractive index and optical absorption", "method": {"name": "r²SCAN+rVV10 by independent particles, moved to HSE06's gap, without excitons, local fields, phonons or spin–orbit coupling", "program": "dft", "known_error": "In our tests on 54 crystals with direct gaps over 1.2 eV, it missed the refractive index measured below the gap by 3% on average, while Abbe numbers were about a quarter too high, and absorption near the edge was often only half the measured."}, "notes": ["If p, d or f levels of I form a band edge, spin–orbit coupling mixes them, which can brighten a weak or forbidden transition, though not one that parity forbids.", "The onsets share the error of HSE06's gap. In our tests on 150 semiconductors to which it gave 1 to 4 eV, HSE06 missed the measured gap by 0.3 eV on average, and was up to about 1 eV too narrow in ionic ones.", "Coordinates of k are in the reciprocal axes of the conventional cell.", "The remaining notes are on the crystal's structure and ground state.", "The gap in r²SCAN+rVV10 is typically 20 to 30% too narrow, by our tests."], "structure": {"cell": {"a": 6.823, "b": 11.815, "c": 7.658, "beta": 107.27}, "sites": [["Ca", "4i", 0.3079, 0, 0.8287], ["Ca", "8j", 0.24, 0.1827, 0.1726], ["P", "2a", 0, 0, 0], ["N", "4g", 0, 0.3334, 0], ["I", "2d", 0, 0.5, 0.5], ["I", "4h", 0, 0.1629, 0.5]], "relaxed_in": "r²SCAN+rVV10", "starting_structure": "a calculated one from the Alexandria database"}, "values": {"refractive_index_at_long_wavelengths": 2.29, "electronic_permittivity": 5.26, "refractive_index_at_589_nm": 2.44, "refractive_index_at_589_nm_by_polarisation": {"along b": 2.43, "along a": 2.43, "perpendicular to the ab plane": 2.46}, "birefringence_at_long_wavelengths": 0.037, "birefringence_at_589_nm": 0.033, "abbe_number": 11, "onset_of_direct_absorption_at_1_per_μm_eV": 3.1, "onset_above_band_gap_eV": 0.12, "onset_of_direct_absorption_at_10_per_μm_eV": 3.4, "direct_absorption_at_589_nm_per_μm": 0, "efficiency_of_an_ideal_solar_cell_0.5_μm_thick_by_direct_absorption_percent": 3.6}, "ground_state": {"method": "r²SCAN+rVV10", "program": "dft", "energy_above_hull_meV_per_atom": 23, "magnetic_order": "none"}, "notes_on_the_results": {"notes": ["Every transition is moved up by 0.57 eV, which makes the least direct gap 2.99 eV, as in HSE06. That is also its band gap, to within 0.02 eV.", "The transition across r²SCAN+rVV10's least direct gap, at the zone-boundary point k = (0, 1, 0), is forbidden or nearly so: its Kane energy 2|p|²/m is under 0.01 eV. The first transition at that point whose mean Kane energy is 1 eV or more lies 1.24 eV higher.", "The polarisations' onsets lie close together: their spread, from where one reaches 1 per μm to where all do, is 0.06 eV.", "Up to 10 eV, the mean ε₂, smoothed by 0.1 eV, has peaks of 6.2 at 4.9 eV and 7.6 at 7.5 eV.", "Sunlight (AM1.5G) offers 2.0 mA/cm² above the band gap of 2.98 eV, of which a film 500 nm thick on a mirror, with no reflection at its front, absorbs 1.5. With only the radiative loss of a perfect absorber with that gap, a film's efficiency would be 3.6%."]}, "run_times": {"this_property": ["HSE06 single point with band energies (12 atoms, 36 k-points, bands at 4 k-points): 22 s on 16 vCPUs (Intel Xeon).", "r²SCAN+rVV10 single point with independent-particle optics (12 atoms, 63 k-points, 148 bands, k·p interpolation between the k-points): 49 s on 4 vCPUs (AMD EPYC).", "r²SCAN+rVV10 single point with independent-particle optics (12 atoms, 63 k-points, 1 k-point for the optics, 52 empty bands): 22 s on 4 vCPUs (AMD EPYC).", "Together these used 11 vCPU-minutes."]}}